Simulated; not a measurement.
{"formula": "Tl2Cu2HfS4", "space_group": "C2/m", "property": "relaxed structure and formation energy", "method": {"name": "r²SCAN", "program": "our DFT code", "known_error": "On compounds other than oxides and halides in our tests, it missed measured formation enthalpies by 0.06 eV per atom and volumes by 1.6% on average. Its competing phases and elements may have used any of our builds. Put on one zero, their energies agreed within 0.13 meV per atom in nine of ten, but about one magnetic run in fifty ended in another state."}, "notes": ["A learned potential took the relaxation's first steps, and DFT finished it. No distortion of lower symmetry was looked for, except any that an order of spins or orbitals brings, so the crystal may be unstable against one.", "The values with spin–orbit coupling rest on a further run, with no atom moved. All the others leave it out. In our tests on six compounds, our DFT code and VASP differed by 0.01 eV per atom on average in the coupling's effect on the formation energy.", "The hull is built from a list of measured and predicted phases of these elements, in the same method. Most of those were relaxed by a learned potential and then loosely by DFT, which in a few left the potential's cell as it was.", "In our tests the cohesive energies of 22 transition metals missed by 0.4 eV per atom on average, and a compound carries its elements' errors in proportion.", "Without spin–orbit coupling, which lowers free atoms of Tl, Pb, Bi and Po, the cohesive energy is too high.", "A label such as S1 counts that element's sites, in the structure's order.", "Our list of phases has no other structure of this formula, so none was compared.", "r²SCAN puts Cu's and Ag's filled d levels too high, so such a compound's gap is typically 0.6 to 1.1 eV too narrow, and can close."], "caution": "Some of these results are doubtful; see the notes after them.", "values": {"formation_energy_eV_per_atom": -0.893, "energy_above_hull_meV_per_atom": 5, "cohesive_energy_eV_per_atom": 4.24, "band_gap_eV": 0.59, "gap_is_direct": true, "least_direct_gap_eV": 0.59, "density_g_per_cm3": 7.37, "volume_Å3_per_atom": 21.1, "magnetic_order": "none", "formation_energy_with_spin_orbit_eV_per_atom": -0.857, "band_gap_with_spin_orbit_eV": 0.5, "least_direct_gap_with_spin_orbit_eV": 0.59, "dimensions_of_bonding": 3, "is_polar": false, "nearest_neighbours_Å": {"Cu–S": 2.29, "Hf–S": 2.58, "Tl–S": 3.12}, "neighbours": {"Tl": "7 S at 3.12 to 3.46 Å, 3 Cu (1 at 3.51 and 2 at 3.57 Å) and 3 Tl (1 at 3.70 and 2 at 3.76 Å)", "Cu": "4 S (1 at 2.29, 2 at 2.34 and 1 at 2.41 Å), 2 Cu at 2.64 Å and 2 Hf at 3.17 Å [CuS₄ tetrahedron, angles 106 to 113°]", "Hf": "6 S at 2.58 Å, 4 Cu at 3.17 Å and 2 Hf at 3.76 Å [HfS₆ octahedron, angles 86 to 94°]", "S1": "3 Cu (2 at 2.34 and 1 at 2.41 Å), 1 Hf at 2.58 Å and 3 Tl (2 at 3.12 and 1 at 3.39 Å)", "S2": "1 Cu at 2.29 Å, 2 Hf at 2.58 Å and 4 Tl (2 at 3.30 and 2 at 3.46 Å)"}, "lowest_mixture_of_other_formulas": [{"formula": "TlCuHfS3", "space_group": "Cmcm", "share_of_atoms": 0.667, "formation_energy_eV_per_atom": -1.167, "structure_is_from": "the Materials Project"}, {"formula": "TlCuS", "space_group": "Pnma", "share_of_atoms": 0.333, "formation_energy_eV_per_atom": -0.359, "structure_is_by_analogy": true}], "energy_above_that_mixture_meV_per_atom": 5}, "structure": {"cell": {"a": 13.848, "b": 3.763, "c": 7.702, "beta": 108.88}, "sites": [["Tl", "4i", 0.141, 0, 0.5722], ["Cu", "4i", 0.3189, 0, 0.0158], ["Hf", "2a", 0, 0, 0], ["S", "4i", 0.1935, 0, 0.1718], ["S", "4i", 0.4824, 0, 0.2172]], "relaxed_in": "r²SCAN", "before_relaxation": {"source": "a calculated one, made by putting other elements into a structure from the Materials Project or the Crystallography Open Database and relaxing it with the learned potential PET-OMat", "space_group": "C2/m", "cell": {"a": 13.927, "b": 3.783, "c": 7.715, "beta": 108.74}, "sites": [["Tl", "4i", 0.1404, 0, 0.5708], ["Cu", "4i", 0.3203, 0, 0.0146], ["Hf", "2a", 0, 0, 0], ["S", "4i", 0.1928, 0, 0.1725], ["S", "4i", 0.4833, 0, 0.2181]]}}, "notes_on_the_results": {"notes": ["With a gap as narrow as this crystal's, r²SCAN can put the wrong valley lowest, as it does in Ge.", "Through its 7 S, Tl shares faces with 3 Tl and 1 Hf, edges with 4 Tl, 3 Cu and 1 Hf, and corners with 7 Cu and 6 Hf. Through its 4 S, Cu shares edges with 3 Tl, 2 Cu and 2 Hf, and corners with 7 Tl, 2 Cu (Cu–S–Cu 107°) and 1 Hf. Through its 6 S, Hf shares faces with 2 Tl, edges with 2 Tl, 4 Cu and 2 Hf, and corners with 12 Tl and 2 Cu.", "The formation energy is relative to hcp Tl, fcc Cu, hcp Hf and orthorhombic S₈.", "No moments survive from a start with parallel spins.", "The band gap is direct, at Γ.", "Spin–orbit coupling changes the gap by at most a third, and on average narrows the direct gaps by under a third of the least one, so the bands are taken not to be inverted by it."]}, "run_times": {"relaxation_and_ground_state": ["The learned potential PET-MAD, first guess at the structure, which DFT may not use (9 atoms): 12 s on 4 vCPUs (AMD EPYC).", "Our DFT code, r²SCAN single point, 3 runs (9 atoms): from 11 s (80 k-points) to 21 s (60 k-points, spin-polarised) on 4 vCPUs, summing to 46 s.", "Our DFT code, r²SCAN relaxation (9 atoms, 108 k-points, 6 steps): 22 s on 4 vCPUs (Intel Xeon 6975P-C).", "Our DFT code, r²SCAN relaxation (9 atoms, 200 k-points, 2 steps): 3 s on one H100 GPU.", "Our DFT code, r²SCAN single point with band energies, 2 runs (9 atoms, 135 k-points): 6 s (bands at 25 k-points) and 28 s (bands at 208 k-points) on 4 vCPUs.", "Our DFT code, r²SCAN+SOC single point with band energies, 2 runs (9 atoms, 80 k-points): 22 s (bands at 9 k-points) and 35 s (with a search for the band edges over many further k-points) on 4 vCPUs (Intel Xeon 6975P-C).", "Together these used 11 vCPU-minutes and 3 s of an H100."]}}